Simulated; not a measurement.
{"formula": "Cs2PaI4Br2", "space_group": "C2/m", "property": "magnetic ordering temperature, exchange couplings and magnons", "method": {"name": "r²SCAN+rVV10 fit to collinear orders' energies, with a classical Monte Carlo", "program": "The DFT code and UppASD 6.0.2", "known_error": "Our tests had too few crystals with such spins to give its error."}, "notes": ["These values belong to the calculated collinear order, which may well not be the real one, and another order would have others.", "The couplings are from the energies of collinear orders, with the relaxed crystal held. 12 runs were made, in cells of up to 36 atoms. The k-meshes have 8 to 18 points.", "The Curie–Weiss temperature is much rougher than an ordering temperature, and can have the wrong sign where couplings compete.", "With the same couplings, quantum spins S would have mean-field and Curie–Weiss temperatures (S + 1)/S times as large as these classical ones.", "The remaining notes are on the crystal's structure and ground state.", "Few compounds of Pa have been made, so a missing competing phase is likelier than usual.", "A partly filled 5f shell has several states in r²SCAN, and a calculation can end in one that is up to 0.1 eV per atom above the lowest, with another gap and another ranking of the magnetic orders.", "r²SCAN puts the filled 5f levels of protactinium too high and the empty ones too low, so the real gap may be much wider than r²SCAN's, as it was by 1.5 to 2 eV in our tests of three dioxides.", "With spin–orbit coupling a gap in r²SCAN+rVV10 is usually too narrow, so it needn't be nearer the real one than the gap without.", "r²SCAN+rVV10 can choose the wrong magnetic order, or give one to a crystal that really has none."], "caution": "Some of these results are doubtful; see the notes after them.", "structure": {"cell": {"a": 13.787, "b": 8.392, "c": 6.752, "beta": 95.22}, "sites": [["Cs", "4i", 0.3396, 0, 0.7258], ["Pa", "2a", 0, 0, 0], ["I", "8j", 0.0985, 0.2575, 0.7729], ["Br", "4i", 0.1578, 0, 0.2832]], "relaxed_in": "r²SCAN+rVV10", "starting_structure": "a calculated one from the Alexandria database"}, "values": {"neel_temperature_K": null}, "ground_state": {"method": "r²SCAN+rVV10", "program": "dft", "energy_above_hull_meV_per_atom": 9, "magnetic_order": "antiferromagnetic", "kind_of_order_is_decided_in_this_method": false}, "notes_on_the_results": {"notes": ["Because of the f moments of Pa, none of the figures below is given as a value.", "They are fitted to E = −Σ J e·e over pairs of unit vectors, so a positive J favours parallel spins. There are 3 couplings, out to 8.4 Å, which take in those of longer bonds. The fit misses the energies by 0.00 meV per spin, where those energies span 0.34 meV per spin. The spins are Pa 1.0 μB, by the orders' net moments. Spin–orbit coupling is left out, and the functional describes the f moments of Pa badly, so what follows may be far from the truth.", "The chief couplings in meV, each with the first atom's number of such neighbours and how their spins lie: Pa–Pa −0.02 (2 at 6.75 Å, opposed), −0.05 (4 at 8.07 Å, half opposed), −0.09 (2 at 8.39 Å, opposed).", "All of one atom's couplings add up to: Pa +0.23 meV. In such a sum each counts as positive where it favours this order. In the model, parallel spins lie 0.34 meV per spin above this order, with the structure held.", "Cooled in UppASD, the model ends in a spiral or canted state, 0.02 meV per spin below this order. That gain is 12.0% of the cooled state's energy. In that state the Pa–Pa pairs at 8.07 Å that are parallel in this order have a mean cosine of −0.31, and the Pa–Pa pairs at 8.07 Å that are opposed in this order have a mean cosine of −0.28.", "In a classical Monte Carlo (UppASD) the cooled state orders at 0.49 K, against 0.97 K in mean field. That state isn't the collinear order that was calculated. The order's stiffness depends on distant couplings, which stand in for all longer ones, so the Monte Carlo's figure is rough. The Curie–Weiss temperature is −1.7 K for these classical spins.", "The remaining notes are on the crystal's structure and ground state.", "The ground state's moments on protactinium are the spins alone, without the orbital moments that spin–orbit coupling brings. The real moments on protactinium, and their order, may be quite different, or they may vanish.", "The magnetic order is undecided, since the lowest states are too close to rank with confidence.", "The gap depends on the order: in r²SCAN+rVV10 and on the same k-points, another state, with a net moment of 1.0 μB per formula unit, has a gap that is 0.06 eV narrower."]}, "run_times": {"this_property": ["r²SCAN+rVV10 single point, 12 runs (spin-polarised): from 15 s (18 atoms, 18 k-points) to 58 s (36 atoms, 8 k-points) on 16 vCPUs (Intel Xeon), summing to 4.8 min.", "UppASD, classical Heisenberg Monte Carlo temperature scan with the model's ground state (2 spins and 8 couplings per cell, supercells of some thousands of spins): 57 s on 16 vCPUs (AMD EPYC).", "Together these used 93 vCPU-minutes."]}}